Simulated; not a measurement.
{"formula": "Ca2CeMoO6", "space_group": "P2_1/c", "property": "orbital make-up of the electronic states", "method": {"name": "r²SCAN+U (U = 1 eV on Ce and 2.7 eV on Mo), with Löwdin's projections of the states", "program": "dft", "known_error": "We haven't tested it with a U on an f shell, and without a U another choice of orbitals often changes a share by 10 to 60% of itself, and typically moves a centre by 0.1 eV, or by 0.3 for an early metal's d and 0.7 for a metal's p."}, "notes": ["The DFT code projects the states on free atoms' orbitals, made orthogonal by Löwdin's method, and our own script averages over energy, so counts and shares are approximate.", "A shell's centre is the mean energy of the middle 80% of its filled states, over all its element's atoms, and its marks are the means around their 10% and 90% points. Its count includes its share of the bonds, so a formally empty shell has one too.", "What a shell has below the lowest energy that is counted, as in the 2s bands of N, O and F, is left out, so its count can be short.", "Energies are from the valence-band top, and states are counted down to −12 eV. A shell may have gaps between its marks, so its centre is a mean and needn't be a level. Weight in a distant band can pull a mark far out, and the centre too.", "The U lowers the filled states of the shell that it acts on and raises the empty ones, so these figures depend on its size.", "The shares of the highest filled and the lowest empty state are means over any states that are degenerate with them. Those within 0.3 eV can differ, since a flatter band nearby can outweigh that state.", "The rest of the states lies in shells that aren't named, such as most elements' outer s, or in no orbital, as between the atoms. Most metals' empty p shells aren't projected on, so their neighbours' counts and shares take in part of that weight.", "The empty d shell of Ca is projected on for the shares, and not for the counts.", "The d shells of Ca and Ce are wide enough to take in part of the neighbours' states, so their weight in the filled states can be too high.", "These states are calculated without spin–orbit coupling, which would split Ce 4f.", "The remaining notes are on the crystal's structure and ground state.", "The gap in r²SCAN+U may be too narrow, but a U on Mo or W can also open a gap in a crystal that is really a metal.", "r²SCAN+U can choose the wrong magnetic order, or give one to a crystal that really has none."], "caution": "The crystal's structure or ground state is in some doubt; see the notes after the results.", "values": {"filled_shells": {"Ce 5d": {"electrons_per_atom": 1.5, "centre_eV": -4.33, "lower_mark_eV": -5.6, "upper_mark_eV": -2.5}, "Ce 4f": {"electrons_per_atom": 0.9, "centre_eV": -2.66, "lower_mark_eV": -4.3, "upper_mark_eV": -0.6}, "Mo 4d": {"electrons_per_atom": 3.7, "centre_eV": -3.94, "lower_mark_eV": -5.8, "upper_mark_eV": -0.3}, "O 2p": {"electrons_per_atom": 5.0, "centre_eV": -3.51, "lower_mark_eV": -5.3, "upper_mark_eV": -2.2}}, "shares_within_0.3_eV_of_the_valence_band_top_percent": {"Mo 4d": 48, "O 2p": 40, "Ce 4f": 6, "Ca 3d": 2, "Ce 5d": 1, "the rest": 3}, "shares_within_0.3_eV_of_the_conduction_band_bottom_percent": {"Ce 4f": 93, "Mo 4d": 4, "O 2p": 2, "Ca 3d": 1}, "shares_of_the_highest_filled_state_percent": {"Mo 4d": 49, "O 2p": 46, "Ca 3d": 2, "Ce 5d": 1, "the rest": 2}, "shares_of_the_lowest_empty_state_percent": {"Ce 4f": 76, "Mo 4d": 19, "O 2p": 3, "Ca 3d": 1, "the rest": 1}, "other_spins_edge_below_the_valence_band_top_eV": 1.93, "other_spins_edge_above_the_conduction_band_bottom_eV": 0.17, "top_and_bottom_have_opposite_spins": false}, "structure": {"cell": {"a": 5.637, "b": 5.853, "c": 9.88, "beta": 124.82}, "sites": [["Ca", "4e", 0.228, 0.0545, 0.7468], ["Ce", "2a", 0, 0, 0], ["Mo", "2d", 0.5, 0, 0.5], ["O", "4e", 0.1415, 0.1944, 0.4395], ["O", "4e", 0.2525, 0.7155, 0.4318], ["O", "4e", 0.3845, 0.0516, 0.2669]], "relaxed_in": "r²SCAN+U (U = 1 eV on Ce and 2.7 eV on Mo)", "starting_structure": "a calculated one from the Alexandria database"}, "ground_state": {"method": "r²SCAN+U", "program": "dft", "energy_above_hull_meV_per_atom": 63, "magnetic_order": "ferromagnetic"}, "notes_on_the_results": {"notes": ["The remaining notes are on the crystal's structure and ground state.", "The electrons with a U may settle in several states, and this is the lowest that a search found in this cell."]}, "run_times": {"this_property": ["r²SCAN+U single point with density of states, 2 runs (20 atoms, 100 k-points, 700-point k-mesh for the density of states, spin-polarised): 2.4 to 2.9 min each on 16 vCPUs (Intel Xeon).", "Of these, the runs added for the analysis of the shells (methods run: r²SCAN+U) used 39 vCPU-minutes.", "Of these, the runs added for the analysis of the band edges (methods run: r²SCAN+U) used 46 vCPU-minutes.", "A calculation may also rest on runs that weren't added for it."]}}